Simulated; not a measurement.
{"formula": "LaPtSi2", "space_group": "Cmcm", "property": "phonon-limited electrical resistivity", "method": {"name": "Harmonic phonons and their coupling to the electrons by linear response in r²SCAN, without spin–orbit coupling, and then the Boltzmann equation, whose result our own script scales to the converged plasma energy", "program": "dft", "known_error": "In our tests it gave 0.35 to 1.6 times the measured resistivities of 37 compounds, and typically 0.85 times."}, "notes": ["The mesh of phonons stands for a supercell 13 Å wide. The electrons' smearing of 0.4 eV, with which the phonons were calculated, can hide a weak charge-density wave. For the sums over the Fermi surface, the phonons and their coupling were interpolated onto a much denser mesh.", "The resistivity that is given without an axis is the inverse of the conductivity's mean over directions, the mean free path is a mean too, and the plasma energy a root mean square.", "Spin–orbit coupling is left out, which may matter with Pt.", "In our tests on 20 superconductors, λ in r²SCAN was typically 1.5 times the value inferred from experiment."], "caution": "Some of these results are doubtful; see the notes after them.", "structure": {"cell": {"a": 4.366, "b": 16.894, "c": 4.272}, "sites": [["La", "4c", 0, 0.1057, 0.25], ["Pt", "4c", 0, 0.3192, 0.25], ["Si", "4c", 0, 0.4636, 0.25], ["Si", "4c", 0, 0.751, 0.25]], "relaxed_in": "r²SCAN", "starting_structure": "a calculated one from the Materials Project"}, "values": {"resistivity_300K_microohm_cm": 19, "resistivity_by_axis_300K_microohm_cm": {"a": 16, "b": 34, "c": 16}, "resistivity_rise_300K_percent_per_K": 0.38, "resistivity_77K_microohm_cm": 2.6, "resistivity_of_8nm_wire_along_best_of_three_axes_300K_microohm_cm": 31, "current_weighted_mean_free_path_300K_nm": 9.4, "drude_lifetime_300K_fs": 12, "electronic_thermal_conductivity_by_wiedemann_franz_300K_W_per_m_K": 38, "plasma_energy_eV": 4.6, "plasma_energy_by_axis_eV": {"a": 5.1, "b": 3.4, "c": 5.0}, "root_mean_square_fermi_speed_1e6_m_per_s": 0.71, "states_of_both_spins_at_fermi_level_per_eV_per_atom": 0.31, "electron_phonon_coupling_lambda": 0.36, "transport_electron_phonon_coupling": 0.36, "phonon_energy_below_which_half_of_the_transport_coupling_lies_meV": 21, "phonon_energy_below_which_half_of_the_resistivity_at_77K_lies_meV": 14}, "ground_state": {"method": "r²SCAN", "program": "dft", "energy_above_hull_meV_per_atom": 0, "magnetic_order": "none"}, "notes_on_the_results": {"notes": ["The density of states is averaged over much less than 0.1 eV, and a mean over that range differs from it.", "In μΩ cm, the resistivity is 1207 times the transport coupling, λ_tr, over the square of the plasma energy in eV, times 0.93 for how fully 300 K excites the phonons, and times 1.01 for the rest: the current favours the states that scatter least, and the bands change within kT of the Fermi level. The rise with temperature and the value at 77 K are by Ziman's formula, which at 77 K lay 10 to 80% above the full Boltzmann equation in our tests.", "The wire is a square one along a, the best of three directions at right angles, whose walls scatter every electron diffusely. Wires in other directions may differ: in our two tests on cubic metals, they gave up to 7% more in NiAl, and about twice as much in ReO₃.", "The mean free path isn't scaled to the converged plasma energy, and its convergence with the mesh for the Fermi surface wasn't checked. With an eighth of the points on the mesh for the Fermi surface, the resistivity comes out within 1%, and the wire's differs by under 1%. The full mesh's density of states is within 3% of the converged one. The phonons' own mesh wasn't refined. The phonons were calculated directly at none of the wavevectors that would double the primitive cell, so an instability there could be missed."]}, "run_times": {"this_property": ["r²SCAN single point, 2 runs (8 atoms): 4 s (64 k-points) and 11 s (512 k-points) on 4 vCPUs (Intel Xeon 6975P-C).", "r²SCAN relaxation (8 atoms, 280 k-points, 3 steps): 14 s on 4 vCPUs (Intel Xeon 6975P-C).", "r²SCAN DFPT electron–phonon coupling with its ground state, Boltzmann resistivity and Eliashberg equations (8 atoms, 405 k-points, 15-point q-mesh, 7,680-point fine k- and q-mesh): 19 min on 60 vCPUs (Intel Xeon).", "Together these used 19 vCPU-hours."]}}